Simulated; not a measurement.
{"formula": "HfMo2O8", "space_group": "C2/c", "property": "point defect", "of": {"defect": "N on O's site", "site": ["O", "8f", 0.1333, 0.4629, 0.6639]}, "method": {"name": "r²SCAN supercell at one k-point, searched from several starting structures in PBEsol, corrected for its size, and set against HSE06's band edges", "program": "VASP 6.6.1, with our DFT code for the band edges and the permittivity, and pydefect 0.10.1 for the correction", "known_error": "Twenty-four acceptors' levels were 0.26 eV from measured ones on average, and mostly too deep; formation energies were 0.5 eV off for Schottky and Frenkel pairs, nearly all in halides, and a like calculation of neutral oxygen vacancies was 0.8 eV off."}, "notes": ["Its structure at a charge of +1 isn't described here, and may differ by bonds that are broken or made. No charge more positive than +3 was calculated, though it may reach one, so a level may be missing, and the formation energy too high. Only the nearest neighbours are listed, so longer bonds may be left out. In such a compound of Mo, HSE06's gap may be too wide as well as too narrow, and the levels' depths err with it. The edges' error also passes into the formation energies of charged states, and of those with a shallow or localised carrier.", "The remaining notes are on the crystal's structure and ground state.", "In a wide-gap oxide of Ti, V, Nb, Ta, Mo or W, the gap in r²SCAN is typically 0 to 15% below the measured edge of absorption, by our tests."], "caution": "Some of these results are doubtful; see the notes after them.", "structure": {"cell": {"a": 11.453, "b": 7.882, "c": 7.444, "beta": 122.28}, "sites": [["Hf", "4e", 0, 0.0192, 0.25], ["Mo", "8f", 0.2179, 0.278, 0.7577], ["O", "8f", 0.0931, 0.1127, 0.58], ["O", "8f", 0.1333, 0.4629, 0.6639], ["O", "8f", 0.1451, 0.2034, 0.2873], ["O", "8f", 0.1534, 0.1644, 0.9381]], "relaxed_in": "r²SCAN", "starting_structure": "a calculated one from the Materials Project"}, "values": {"host_band_gap_eV": 4.38, "stable_charges": null, "transition_levels": [{"charges": "+3/+2", "above_valence_band_eV": 1.36, "below_conduction_band_eV": 3.01}, {"charges": "+2/+1", "above_valence_band_eV": null, "below_conduction_band_eV": null}, {"charges": "+1/-1", "above_valence_band_eV": null, "below_conduction_band_eV": null}], "formation_energy_with_fermi_level_at_valence_band_top_eV": {"+3": -1.17, "+2": 0.2, "+1": null, "-1": 6.24}, "formation_energy_with_fermi_level_in_mid_gap_eV": null, "growth_for_these_energies": {"favours_the_defect": "most", "chemical_potentials_from_elements_at_0_K_eV": {"N": -1.03, "O": -1.52}, "in_equilibrium_with": ["N₂ gas at 1000 K and 1 bar", "solid HfO₂ from the Materials Project", "solid Mo₉O₂₆ from the Materials Project"]}, "unpaired_electrons": {"+3": 0, "+2": 1, "+1": 0, "-1": 0}}, "ground_state": {"method": "r²SCAN", "program": "our DFT code", "energy_above_hull_meV_per_atom": 0, "magnetic_order": "none"}, "notes_on_the_results": {"notes": ["Charges from +3 to −1 were calculated, in a supercell of 88 atoms whose images lie 10.8 Å apart. There, at one mean-value k-point, away from Γ, VASP relaxed 17 defect structures with PBEsol, and then, with r²SCAN, the best at each charge that the defect held. A relaxation stops, often at its first step in the second functional, once it is predicted to gain under 4 meV more in the first or 8 meV in the second, and that gain is counted. One that runs out of steps may have up to 50 meV left. The size correction (after Kumagai and Oba) uses a static permittivity of 10.8 to 15.3 by axis. Of three sites it is on the one that is lowest at a charge of −1, by 0.09 and 0.25 eV in PBEsol. Its other charges were started only there, and on another site its levels may differ. Of the four sites that O has, only three were calculated.", "Aligned by the mean electrostatic potential, HSE06's valence-band top lies 0.68 eV below r²SCAN's, and its conduction-band bottom 0.38 eV above r²SCAN's, whose gap is 3.31 eV with the supercell's settings. These values leave out spin–orbit coupling, which hardly changes the ground state's gap. Unless it is said below, a deep level stays put while those edges move, so its depth changes by that edge's shift.", "At a charge of −1, it has 1 Mo at 1.66 Å, where O had 1 Mo at 1.68 Å. At a charge of +2, with one unpaired electron and 81% of the atoms' spin on one N and one O, it has 1 O at 1.35 Å, where O had 1 Mo at 1.68 Å (of which 1 Mo is now 1.94 Å away), and lies 1.3 Å off the site, and one Mo atom has moved 0.7 Å away from the defect's site. At a charge of +3, it has 2 O at 1.44 Å, where O had 1 Mo at 1.68 Å (of which 1 Mo is now 2.07 Å away), and lies 1.3 Å off the site, and one Mo atom has moved 0.8 Å away from the defect's site.", "The following capture's numbers are only for information, and aren't settled, since one of its two states is never stable. At a charge of 0 the defect can capture an electron from the conduction-band bottom, which frees 2.42 eV. The atoms then move, by 2.2 amu^½ Å in mass-weighted distance, and give 0.91 eV to phonons, so the emission peaks at 1.52 eV. Of that relaxation, 0.28 eV is the correction for the cell's size, mostly for the ions' polarisation beyond it. The motion and its forces are only those within the cell. By the forces that set off that motion, the phonons' mean energy is 79 meV, and so the Huang–Rhys factor is 12. That makes the band 0.63 eV wide at half its height in the cold, and 0.66 eV at 300 K. The two states' parabolas cross 0.64 eV up, which is the classical barrier to capture without light. Any error in HSE06's gap passes into these energies. This capture is at the level (0/−1), 1.95 eV above the valence-band top and 2.42 eV below the conduction-band bottom. That isn't among the levels above, since the state at a charge of 0 misses being stable by 0.06 eV where it comes nearest. In that state the hole traps itself. 43% of its orbital is on one N, with 23% on one O and 19% on one Mo nearby. The N's 2 bonds to Mo, of 1.66 to 2.56 Å, lengthen by between 0.07 and 0.12 Å.", "The closed shell at a charge of +1 came out unstable beside a stable open one, from whose structure it wasn't started. So a lower form or spin of it may have been missed, and its energy and levels aren't settled. That charge may be the lowest in mid-gap, so the energy there isn't settled.", "These numbers aren't settled, and are only for information. The charges that came out stable are +3, +2 and −1. With the Fermi level at the valence-band top, the formation energy came out at 2.33 eV at a charge of +1. Counted from the valence-band top, the runs put the level (+2/−1) at 2.02 eV. In mid-gap the formation energy came out at 4.05 eV.", "With the Fermi level at the valence-band top, the formation energy is 4.29 eV at a charge of 0. By these runs that charge is never stable.", "N₂ and O₂ are taken as no richer than at 1000 K and 1 bar, and all else is at 0 K. With the Fermi level less than 0.39 eV above the valence-band top its energy is below zero, so it would form until it had pushed the Fermi level back.", "Another form of this crystal is 3 meV per atom lower, so this one may be unstable to a distortion that this supercell can't hold."]}, "run_times": {"this_property": ["Our DFT code, r²SCAN single point (22 atoms, 36 k-points): 14 s on 4 vCPUs (AMD EPYC).", "Our DFT code, HSE06 single point with band energies (22 atoms, 3×3×3 k-mesh, bands at 3 k-points): 88 s on 16 vCPUs (AMD EPYC).", "Our DFT code, r²SCAN single point with band energies (22 atoms, 75 k-points, bands at 4 k-points): 17 s on 4 vCPUs (AMD EPYC).", "Our DFT code, r²SCAN DFPT Γ-point phonons, permittivity and Born charges with their ground state (22 atoms, 36 k-points, further k-points of its own for the field's response): 57 s on 16 vCPUs (AMD EPYC).", "pydefect, finite-size charge corrections, 23 runs: 2 to 6 s each on 4 vCPUs (AMD EPYC), summing to 85 s.", "Its runs, timed or not, include those on the perfect crystal, and any on an element, but not those behind its hull of competing phases."]}}